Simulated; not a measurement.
{"formula": "LaCuO2", "space_group": "R-3m", "property": "Seebeck coefficient against doping and temperature", "of": {"carriers": "electrons"}, "method": {"name": "Boltzmann equation at a constant relaxation time, on HSE06's bands with spin–orbit coupling, as our own script fitted them to its levels and r²SCAN's", "program": "The DFT code and BoltzTraP2 26.3.1", "known_error": "In our only tests with gaps over 1 eV in r²SCAN, on three oxides and TiCoSb, whose gaps reach 2.2 eV, it fell short of all 14 measured coefficients, typically by a third."}, "notes": ["BoltzTraP2 interpolated the bands from 280 k-points that symmetry leaves distinct, and misses further points near the edges by about 1 meV.", "Each mass is that of one parabolic band with as many electrons and the same conductivity or Seebeck coefficient.", "The values without an axis are for grains of all orientations side by side.", "While one sign of carrier conducts, the coefficient depends on how the relaxation time changes with energy, and not on its length. The second set of values has scattering in proportion to the density of states, which in doped crystals missed measurements by more, nearly always falling short, and sometimes had the wrong sign.", "The highest power factor is sought among the dopings of 10¹⁷ to 10²¹ per cm³ that give the coefficient the carriers' own sign, and leave the Fermi level within 0.5 eV of the gap.", "Doping only moves the Fermi level in the static crystal's bands, which is crude at 10²¹ per cm³. Phonon drag and polarons are left out, and whether the crystal can be so doped or so heated isn't calculated.", "The remaining notes are on the crystal's structure and ground state.", "r²SCAN binds monovalent Cu in oxides too weakly against divalent Cu and the metal, by about 0.1 eV for each Cu atom in our test against measurement. So it makes Cu₂O unstable against CuO and Cu, though the real one is stable.", "r²SCAN puts Cu's and Ag's filled d levels too high, so such a compound's gap is typically 0.8 to 1.5 eV too narrow, and can close."], "structure": {"cell": {"a": 3.852, "c": 16.89}, "sites": [["La", "3a", 0, 0, 0], ["Cu", "3b", 0, 0, 0.5], ["O", "6c", 0, 0, 0.3937]], "relaxed_in": "r²SCAN", "starting_structure": "a measured one from the Crystallography Open Database"}, "values": {"net_doping_per_cm3": [1e+18, 1e+19, 1e+20, 1e+21], "seebeck_coefficient_microvolt_per_K": {"300 K": [-559, -362, -176, -51], "600 K": [-651, -453, -259, -97], "900 K": [-705, -507, -311, -135]}, "seebeck_coefficient_with_scattering_by_density_of_states_microvolt_per_K": {"300 K": [-508, -312, -133, -26], "600 K": [-598, -400, -209, -54], "900 K": [-648, -450, -255, -82]}, "seebeck_coefficient_by_axis_microvolt_per_K": {"a": {"300 K": [-559, -362, -176, -50], "600 K": [-650, -452, -258, -96], "900 K": [-704, -505, -310, -133]}, "c": {"300 K": [-561, -364, -177, -52], "600 K": [-653, -455, -261, -101], "900 K": [-709, -511, -315, -141]}}, "conductivity_over_relaxation_time_1e18_per_ohm_m_s": {"300 K": [0.04, 0.4, 3.9, 35], "600 K": [0.038, 0.38, 3.7, 33], "900 K": [0.035, 0.35, 3.5, 31]}, "conductivity_over_relaxation_time_by_axis_1e18_per_ohm_m_s": {"a": {"300 K": [0.045, 0.45, 4.4, 39], "600 K": [0.042, 0.42, 4.2, 37], "900 K": [0.039, 0.39, 3.9, 35]}, "c": {"300 K": [0.03, 0.3, 3.0, 27], "600 K": [0.029, 0.29, 2.8, 26], "900 K": [0.027, 0.27, 2.7, 25]}}, "fermi_level_above_the_conduction_band_bottom_eV": {"300 K": [-0.1, -0.04, 0.03, 0.2], "600 K": [-0.26, -0.14, -0.02, 0.19], "900 K": [-0.45, -0.27, -0.08, 0.16]}, "conductivity_mass_in_electron_masses": {"300 K": [0.7, 0.7, 0.72, 0.81], "600 K": [0.75, 0.75, 0.76, 0.84], "900 K": [0.8, 0.81, 0.81, 0.9]}, "seebeck_mass_in_electron_masses": {"300 K": [1.7, 1.7, 1.7, 1.7], "600 K": [1.7, 1.7, 1.7, 1.7], "900 K": [1.7, 1.7, 1.7, 1.8]}, "highest_power_factor_over_relaxation_time_1e10_W_per_m_K2_s": {"300 K": 13, "600 K": 34, "900 K": 57}, "doping_at_that_power_factor_per_cm3": {"300 K": 2e+20, "600 K": 5e+20, "900 K": 8e+20}, "seebeck_coefficient_at_that_power_factor_microvolt_per_K": {"300 K": -136, "600 K": -141, "900 K": -147}, "gap_of_these_bands_eV": 3.8}, "ground_state": {"method": "r²SCAN", "program": "dft", "energy_above_hull_meV_per_atom": 19, "magnetic_order": "none"}, "notes_on_the_results": {"notes": ["The bands are r²SCAN's, corrected by a fit to HSE06's own levels at 84 k-points. Near the edges the fit misses a point that is left out of it by about 18 meV, on average.", "The bands have a gap of 3.80 eV, against a gap of 2.68 eV in r²SCAN with spin–orbit coupling. HSE06 places f bands only roughly, so these results would be unreliable if the narrow f bands of La lay near a band edge, which this calculation doesn't tell.", "Within 0.3 eV of their bottom, the conduction bands have minima at the zone-boundary point k = (0.5, 0, 0.5) (3 valleys). Here k is in the reciprocal axes of the conventional cell. Near the valence band's top the fit misses one of HSE06's own levels by 36 meV. Valleys with a barrier of under 15 meV between them count as one."]}, "run_times": {"this_property": ["r²SCAN+SOC single point with band energies, 4 runs (4 atoms, 196 k-points): from 13 s (bands at 10 k-points) to 28 s (bands at 72 k-points) on 4 vCPUs (AMD EPYC), summing to 75 s.", "r²SCAN+SOC single point with band energies, 2 runs (4 atoms, 196 k-points): 11 s (bands at 115 k-points) and 15 s (bands at 169 k-points) on 16 vCPUs (AMD EPYC).", "Gaussian-process model of a hybrid's correction to the bands, 4 runs: 1 to 3 s each on 4 vCPUs, summing to 8 s.", "HSE06+SOC single point with band energies, 3 runs (4 atoms, 108 k-points, light settings): from 4.0 min (bands at 20 k-points) to 5.0 min (bands at 28 k-points) on 16 vCPUs, summing to 14 min.", "BoltzTraP2, band interpolation and Boltzmann transport (4 atoms, 4 bands, 280 irreducible k-points): 8 s on 4 vCPUs (AMD EPYC).", "BoltzTraP2, band interpolation and search for valleys (4 atoms, 4 bands, 280 irreducible k-points): 5 s on 4 vCPUs (AMD EPYC).", "Together these used 3.8 vCPU-hours."]}}